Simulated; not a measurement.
{"formula": "ReAl12", "space_group": "Im-3", "property": "Bader charges", "method": {"name": "r²SCAN, with Bader's analysis of the density", "program": "our DFT code", "known_error": "In our tests on over 100 crystals, our DFT code's and VASP's mean charges of an element differed by 0.01 e in the median, and by about 0.3 e at most, in perchlorates, where our DFT code's match a calculation with all the electrons."}, "notes": ["A Bader charge is not an oxidation state: in a salt it's usually smaller, and in an alloy it also counts how the atoms share the space.", "Our own script averages the atoms' charges, and gives any maximum of the density on a bond between two like atoms of a non-metal or metalloid to those atoms.", "Electrons between the atoms, as in an electride, count as an atom's unless the density has a maximum there.", "The values leave out spin–orbit coupling."], "structure": {"cell": {"a": 7.481}, "sites": [["Re", "2a", 0, 0, 0], ["Al", "24g", 0, 0.1876, 0.308]], "relaxed_in": "r²SCAN", "starting_structure": "a calculated one from the Materials Project"}, "values": {"mean_charges_e": {"Re": -6.5, "Al": 0.54}, "mean_basin_volumes_Å3": {"Re": 43.6, "Al": 13.8}}, "ground_state": {"method": "r²SCAN", "program": "our DFT code", "energy_above_hull_meV_per_atom": 0, "magnetic_order": "none"}, "run_times": {"this_property": ["Our DFT code, r²SCAN single point with Bader charges (13 atoms, 8×8×8 k-mesh): 35 s on 4 vCPUs (AMD EPYC)."]}}